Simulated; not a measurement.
{"formula": "FrCmPo2", "space_group": "R-3m", "property": "magnetic ground state among collinear orders", "method": {"name": "r²SCAN+rVV10", "program": "dft", "known_error": "On compounds of Ce, Yb and the actinides in our tests, it told rightly whether a magnet has a net moment or is an antiferromagnet in 29 of 41, and gave moments to 30 of 43 that have no magnetic order."}, "notes": ["The moments are spins alone, and a site's is that within a sphere whose radius is about 0.4 of its atom's shortest bond.", "The values with spin–orbit coupling rest on a further run, with no atom moved and the spins started along c. All the others leave it out.", "Nearly all the compounds of Cm, Fr and Po from which the hull is built are copies of like elements' compounds, so a missing competing phase is likelier than usual.", "The ground state's two gaps alone don't show whether spin–orbit coupling has inverted the bands.", "Without spin–orbit coupling, the gap in r²SCAN+rVV10 of a compound of Pb, Bi or Po can be far wider than the real one, as it is in PbTe and Bi₂Te₃.", "With spin–orbit coupling a gap in r²SCAN+rVV10 is usually too narrow, unless the bands are inverted, so it needn't be nearer the real one than the gap without.", "The nearest spins form triangles, whose three spins can't all be opposed. So a non-collinear order, which this search leaves out, may be lower."], "caution": "Some of these results are doubtful; see the notes after them.", "structure": {"cell": {"a": 4.683, "c": 27.659}, "sites": [["Fr", "3a", 0, 0, 0], ["Cm", "3b", 0, 0, 0.5], ["Po", "6c", 0, 0, 0.2309]], "relaxed_in": "r²SCAN+rVV10", "starting_structure": "a guess, made by putting other elements into another crystal's structure, with its cell estimated from like compounds, by learned potentials and a fit to DFT's volumes"}, "values": {"magnetic_order": "antiferromagnetic", "kind_of_order_is_decided_in_this_method": true, "net_moment_μB_per_formula_unit": 0.0, "site_moments_μB": {"Cm": [6.89, -6.89]}, "with_spin_orbit": {"sizes_of_spin_moments_μB": {"Cm": 6.73}}, "without_it_on_the_same_k_points": {"sizes_of_spin_moments_μB": {"Cm": 6.89}}, "list_of_orders": [{"order": "the ground state's order (spins opposed in 2/3 of the Cm–Cm pairs at 4.69 Å and 1/3 at 9.60 Å)", "energy_meV_per_magnetic_atom": -3.5}, {"order": "spins opposed in 2/3 of the Cm–Cm pairs at 4.69 Å and 2/3 at 9.60 Å", "energy_meV_per_magnetic_atom": -3.4}, {"order": "spins opposed in none of the Cm–Cm pairs at 4.69 Å and all at 9.60 Å", "energy_meV_per_magnetic_atom": -0.5}, {"order": "parallel spins", "energy_meV_per_magnetic_atom": 0}]}, "ground_state": {"method": "r²SCAN+rVV10", "program": "dft", "energy_above_hull_meV_per_atom": 0}, "notes_on_the_results": {"notes": ["By their coarse meshes of k-points, the list's energies can be several meV off.", "Spins are opposed in 2/3 of the Cm–Cm pairs at 4.68 Å. The spins form alternating (101) layers, 4.0 Å apart.", "This is the lowest state found from four collinear starts. The list's distances and energies, per Cm, are from rougher runs with fewer k-points, on the structure relaxed from parallel spins. With the two compared states relaxed and with the full k-points, this state lies 3.2 meV per Cm below parallel spins."]}}